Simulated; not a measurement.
{"formula": "Y4Sn2Sb", "space_group": "I-42d", "property": "magnetic moments under pressure", "method": {"name": "r²SCAN, from cells of slightly less and more volume with the shape and atoms relaxed, at 0 K", "program": "dft", "known_error": "In our tests of r²SCAN on three strongly magnetic metals, the net moment's fall with pressure was within 12% of the measured one in two of them, but three times too small in YFe₂, and in 29 crystals whose d ln m/d ln V was 1 or more, another meta-GGA found no magnetic order in half, and typically differed by a factor of two in the rest."}, "notes": ["The values leave out spin–orbit coupling."], "caution": "The crystal's structure or ground state is in some doubt; see the notes after the results.", "structure": {"cell": {"a": 9.266, "c": 9.275}, "sites": [["Y", "16e", 0.0718, 0.1793, 0.305], ["Sn", "8d", 0.374, 0.25, 0.125], ["Sb", "4a", 0, 0, 0]], "relaxed_in": "r²SCAN", "starting_structure": "a calculated one from the Alexandria database"}, "values": {"log_moment_slope_with_log_volume": 0.47, "hydrostatic_bulk_modulus_GPa": 65.1}, "ground_state": {"method": "r²SCAN", "program": "dft", "energy_above_hull_meV_per_atom": 39, "magnetic_order": "ferromagnetic"}, "notes_on_the_results": {"notes": ["With 2% less and more volume (steps of 0.02 in ln V), and the shape and atoms relaxed, in the same magnetic order, the pressure changes by +1.36 and −1.25 GPa, which is a bulk modulus of 65.1 GPa. Each 1% of volume changes a by 0.33% and c by 0.35%.", "The integral of the spin density's size, which is 0.19 μB per atom, changes by −1.00% when squeezed and by +0.89% when stretched, so d ln m/d ln V is 0.47. The net moment changes by −0.004 and +0.003 μB per formula unit.", "The remaining notes are on the crystal's structure and ground state.", "DFT often gives a metal weak moments that the real one lacks, so this one's may not be real."]}, "run_times": {"this_property": ["r²SCAN relaxation in a fixed cell, 5 runs (14 atoms, 6×6×6 k-mesh, spin-polarised): from 20 s (1 step) to 2.2 min (3 steps) on 16 vCPUs, summing to 6.4 min."]}}